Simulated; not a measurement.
{"formula": "Ca2Ag3RuO6", "space_group": "C2/m", "property": "relaxed structure and formation energy", "method": {"name": "r²SCAN", "program": "dft", "known_error": "On oxides and halides in our tests, it missed measured formation enthalpies by 0.07 eV per atom and volumes by 1% on average. Its competing phases and elements may have used one too. Put on one zero, their energies agreed within 0.13 meV per atom in nine of ten, but about one magnetic run in fifty ended in another state."}, "notes": ["A learned potential took the relaxation's first steps, and DFT finished it. No distortion of lower symmetry was looked for, except any that an order of spins or orbitals brings, so the crystal may be unstable against one.", "The hull is built from a list of measured and predicted phases of these elements, in the same method. Most of those were relaxed by a learned potential and then loosely by DFT, which in a few left the potential's cell as it was.", "In our tests the cohesive energies of 22 transition metals missed by 0.4 eV per atom on average, and a compound carries its elements' errors in proportion.", "A label such as Ag1 counts that element's sites, in the structure's order.", "The formation energy is relative to fcc Ag, fcc Ca, hcp Ru and O₂ molecules.", "Our list of phases has no other structure of this formula, so none was compared.", "Its gap is called direct or indirect in the zone of the magnetic cell, which is twice as large as the crystal's primitive cell and folds its bands.", "The calculation leaves out spin–orbit coupling, which is strong on Ru, and can change or remove the moments, and with them the order and any gap.", "r²SCAN can choose the wrong magnetic order, or give one to a crystal that really has none."], "caution": "Some of these results are doubtful; see the notes after them.", "structure": {"cell": {"a": 5.742, "b": 9.997, "c": 6.536, "beta": 107.53}, "sites": [["Ag", "2a", 0, 0, 0], ["Ag", "4g", 0, 0.3535, 0], ["Ca", "4h", 0, 0.1668, 0.5], ["Ru", "2d", 0, 0.5, 0.5], ["O", "4i", 0.1537, 0, 0.3288], ["O", "8j", 0.0845, 0.3562, 0.3295]], "relaxed_in": "r²SCAN", "before_relaxation": {"source": "a calculated one from the Alexandria database", "space_group": "C2/m", "cell": {"a": 5.815, "b": 10.133, "c": 6.611, "beta": 107.41}, "sites": [["Ag", "2a", 0, 0, 0], ["Ag", "4g", 0, 0.3531, 0], ["Ca", "4h", 0, 0.1667, 0.5], ["Ru", "2d", 0, 0.5, 0.5], ["O", "4i", 0.153, 0, 0.3294], ["O", "8j", 0.0859, 0.3555, 0.3302]]}}, "values": {"formation_energy_eV_per_atom": -1.545, "energy_above_hull_meV_per_atom": 0, "cohesive_energy_eV_per_atom": 4.56, "band_gap_eV": 0.86, "gap_is_direct": true, "least_direct_gap_eV": 0.86, "density_g_per_cm3": 5.58, "volume_Å3_per_atom": 14.91, "magnetic_order": "antiferromagnetic", "kind_of_order_is_decided_in_this_method": true, "net_moment_μB_per_formula_unit": 0.0, "dimensions_of_bonding": 3, "is_polar": false, "nearest_neighbours_Å": {"Ru–O": 1.97, "Ag–O": 2.06, "Ca–O": 2.32}, "neighbours": {"Ag1": "2 O at 2.06 Å (180° apart)", "Ag2": "2 O at 2.06 Å (179° apart) and 1 Ag at 2.93 Å", "Ca": "6 O at 2.32 Å [CaO₆ octahedron, angles 71 to 101°]", "Ru": "6 O at 1.97 Å [RuO₆ octahedron, angles 86 to 94°]", "O1": "1 Ru at 1.97 Å, 1 Ag at 2.06 Å (Ru–O–Ag 129°) and 2 Ca at 2.32 Å", "O2": "1 Ru at 1.97 Å, 1 Ag at 2.06 Å (Ru–O–Ag 126°) and 2 Ca at 2.32 Å"}, "shortest_distances_of_other_pairs_Å": {"Ca–Ca": 3.32, "Ca–Ru": 3.32, "Ag–Ru": 3.58, "Ag–Ca": 3.65}, "lowest_mixture_of_other_formulas": [{"formula": "Ca4Ru2O9", "space_group": "P2_1/c", "share_of_atoms": 0.625, "formation_energy_eV_per_atom": -2.36, "structure_is_by_analogy": true}, {"formula": "Ag2O", "space_group": "Pn-3m", "share_of_atoms": 0.375, "formation_energy_eV_per_atom": -0.148, "structure_is_from": "the Materials Project"}], "energy_above_that_mixture_meV_per_atom": -15}, "notes_on_the_results": {"notes": ["Through its 6 O, Ca shares edges with 3 Ca and 3 Ru. Through its 6 O, Ru shares edges with 6 Ca. That count leaves out Ag.", "The relaxed crystal is itself among the listed phases, one from Alexandria.", "Without a U, the gap in r²SCAN of a compound with moments on an open d shell can be several times too narrow."]}, "run_times": {"relaxation_and_ground_state": ["The learned potential PET-MAD, first guess at the structure, which DFT may not use (12 atoms): 13 s on 4 vCPUs (AMD EPYC).", "r²SCAN single point, 6 runs (12 atoms): from 9 s (80 k-points, light settings) to 19 s (80 k-points, spin-polarised, light settings) on 4 vCPUs (AMD EPYC), summing to 93 s.", "r²SCAN single point, 8 runs (spin-polarised): from 10 s (24 atoms, 40 k-points, light settings) to 28 s (24 atoms, 120 k-points) on 16 vCPUs (AMD EPYC), summing to 1.9 min.", "r²SCAN relaxation (12 atoms, 100 k-points, spin-polarised, 5 steps): 14 s on 16 vCPUs (AMD EPYC).", "r²SCAN single point with band energies, 2 runs (24 atoms, 120 k-points, spin-polarised): 29 s (bands at 6 k-points) and 69 s (bands at 129 k-points) on 16 vCPUs (AMD EPYC).", "Together these used 67 vCPU-minutes."]}}